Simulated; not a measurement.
{"formula": "CdSn2F6·6H2O", "space_group": "P-1", "property": "band gap under pressure", "method": {"name": "r²SCAN+rVV10, from cells of slightly less and more volume with the shape and atoms relaxed, at 0 K", "program": "dft", "known_error": "In our tests of r²SCAN on nine mostly stiff crystals without moments, the gap's dE/d ln V was on average 1.0 eV from the measured one and its dE/dP 7 meV per GPa, though a soft crystal's error per GPa can be many times that."}, "notes": ["Its molecules, chains or layers are only weakly bound to one another, so the modulus, and any slope per GPa, is rough.", "The slopes leave out spin–orbit coupling, which can change them.", "The remaining notes are on the crystal's structure and ground state.", "In a crystal of molecules, the gap in r²SCAN+rVV10 was typically 35 to 45% narrower than by G₀W₀ in our tests."], "structure": {"cell": {"a": 6.562, "b": 7.064, "c": 7.031, "alpha": 78.27, "beta": 80.32, "gamma": 69.72}, "sites": [["Cd", "1a", 0, 0, 0], ["Sn", "2i", 0.3437, 0.3284, 0.3815], ["O", "2i", 0.1855, 0.8295, 0.2629], ["O", "2i", 0.2208, 0.7404, 0.8233], ["O", "2i", 0.2242, 0.1859, 0.8744], ["H", "2i", 0.0933, 0.7938, 0.3803], ["H", "2i", 0.1297, 0.7149, 0.7399], ["H", "2i", 0.2578, 0.264, 0.9586], ["H", "2i", 0.2583, 0.6181, 0.9243], ["H", "2i", 0.2671, 0.9076, 0.2988], ["H", "2i", 0.3632, 0.0994, 0.8163], ["F", "2i", 0.0301, 0.3004, 0.4165], ["F", "2i", 0.2993, 0.4131, 0.0884], ["F", "2i", 0.4298, 0.0341, 0.3157]], "relaxed_in": "r²SCAN+rVV10", "starting_structure": "a calculated one from the Materials Project"}, "values": {"gap_slope_with_pressure_meV_per_GPa": -156, "gap_slope_with_log_volume_eV": 2.43, "least_direct_gap_slope_with_log_volume_eV": 2.62, "hydrostatic_bulk_modulus_GPa": 15.6}, "ground_state": {"method": "r²SCAN+rVV10", "program": "dft", "energy_above_hull_meV_per_atom": 0, "band_gap_eV": 4.47, "band_gap_with_spin_orbit_eV": 4.46, "magnetic_order": "none"}, "notes_on_the_results": {"notes": ["With 2% less and more volume (steps of 0.02 in ln V), and the shape and atoms relaxed, the pressure changes by +0.34 and −0.28 GPa, which is a bulk modulus of 15.6 GPa. Each 1% of volume changes a by 0.32%, b by 0.22% and c by 0.37%, and the angles too.", "The r²SCAN+rVV10 gap changes by −49 meV when squeezed and by +48 meV when stretched, so dE/d ln V is 2.43 eV and dE/dP is −156.3 meV per GPa.", "The least direct gap changes by −53 meV when squeezed and by +52 meV when stretched, so its dE/d ln V is 2.62 eV and its dE/dP is −168.3 meV per GPa."]}, "run_times": {"this_property": ["r²SCAN+rVV10 relaxation in a fixed cell, 11 runs (27 atoms, 144 k-points): from 11 s (1 step) to 1.8 min (6 steps) on 16 vCPUs, summing to 5.9 min.", "r²SCAN+rVV10 single point with band energies, 3 runs (27 atoms, 36 k-points): from 13 s (bands at 65 k-points) to 20 s (bands at 39 k-points) on 16 vCPUs (Intel Xeon), summing to 47 s.", "Together these used 1.8 vCPU-hours."]}}